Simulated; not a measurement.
{"material": "amorphous Hf₈₄Al₉Zr₇ oxide", "family": "amorphous high-κ oxides", "design": {"base": "Hf", "second": "Zr", "second_percent": 7, "third": "Al", "third_percent": 9, "fourth": null, "fourth_percent": 0, "nitrogen": 0}, "nominal_atomic_percent": {"Al": 3.05, "Hf": 28.43, "O": 66.16, "Zr": 2.37}, "method": "One cell of this glass, which learned potentials quenched from the melt and DFT then relaxed. One cell's values scatter about the glass's. Springs kept the hot anions from pairing. So fast a quench leaves more disorder than a real glass has, and the composition may really crystallise or unmix. VASP then calculated the cells in r²SCAN+rVV10 at one k-point, without spin. A cell counts as relaxed if no force is over 0.15 eV/Å. A learned potential proposes how the ions follow a strain or a field, and directions in which it slides are pinned. That can leave one cell's modulus a fifth too high. The moduli are Voigt's averages, an upper bound. Neighbours are counted within 1.32 times the cation's usual distance to its three nearest anions, and their means are over the cations. The mean bond length averages each kind of bond's median. The formation energy is from the elements' crystals and molecules, whose runs had their own cutoff and k-meshes, with no correction. The electrons' responses are plain r²SCAN's. The spectrum is of independent electrons on a finer mesh, with the empty bands raised by HSE06's shift. Tauc's line is fitted where α is 30,000 to 200,000 per cm, and no gap is given where it ends well below the cells' lowest transitions. The index is at 633 nm, from ε∞ in a finite field, with that spectrum's dispersion.", "check_against_measurements": {"summary": "Against measurements on dense films and bulk glasses of oxides and oxynitrides, this method's mean error, and its root-mean-square error in a change, were: density 1% low and 5% (45 cases); Young's modulus 18% low and 21% (29 cases); index 1% high and 3% (34 cases); dielectric constant κ 3% low and 37% (76 cases); Tauc gap 13% low and 23% (31 cases, and 1 with no value). Over amorphous materials of all sorts, they were 1% high and 2% for 50 bond lengths, and 1% high and 13% for 53 coordination numbers. No formation energy or thermal conductivity was compared.", "properties": {"density": {"bar": "met", "least_change_taken_as_resolved": "12%"}, "Young's modulus": {"bar": "missed, with an error in a change of 21% (23% among films), against a bar of 11% and 64% for predicting no change", "least_change_taken_as_resolved": "26%"}, "refractive index": {"bar": "missed, with an error in a change of 4.1% among films, against a bar of 3.5% and 19% for predicting no change", "least_change_taken_as_resolved": "7%"}, "dielectric constant κ": {"bar": "missed, with an error in a change of 37% (45% among films), against a bar of 15% and 90% for predicting no change", "least_change_taken_as_resolved": "57%"}, "Tauc gap": {"bar": "missed, with an error in a change of 23%, against a bar of 9% and 39% for predicting no change", "least_change_taken_as_resolved": "26%"}, "mean bond length": {"bar": "missed, with an error in a change of 2.7% among films, against a bar of 2% and 22% for predicting no change", "least_change_taken_as_resolved": "4%"}, "mean coordination number": {"bar": "missed, with an error in a change of 13% (15% among films), against a bar of 10% and 69% for predicting no change", "least_change_taken_as_resolved": "17%"}}}, "atoms_in_the_cell": {"Al": 4, "Hf": 28, "O": 66, "Zr": 2}, "density_g_per_cm3": 8.586, "youngs_modulus_gpa": 144.119, "mean_coordination": 6.147, "mean_bond_length_angstrom": 2.067, "formation_energy_ev_per_atom": -3.66, "static_dielectric_constant": 21.066, "refractive_index": 2.053, "tauc_gap_ev": 5.681, "bulk_modulus_gpa": 125.126, "shear_modulus_gpa": 55.09, "electronic_dielectric_constant": 4.097, "hse06_gap_between_levels_at_gamma_ev": 5.54, "failures": [], "structure_from_the_learned_potential": {"cubic_cell_side_angstrom": 10.73, "positions_angstrom": {"Al": [[10.385, 9.984, 5.917], [2.062, 5.12, 2.538], [4.319, 0.662, 7.192], [4.211, 4.06, 7.611]], "Hf": [[5.23, 0.059, 4.295], [10.358, 10.723, 10.443], [4.445, 7.44, 3.814], [6.83, 6.967, 1.611], [8.254, 2.512, 10.714], [2.357, 9.253, 5.404], [1.802, 7.47, 0.234], [6.309, 4.805, 9.752], [8.005, 7.682, 4.924], [1.393, 10.234, 2.333], [7.955, 0.803, 6.506], [8.007, 2.579, 3.805], [10.083, 5.015, 0.787], [8.778, 7.428, 9.476], [2.859, 2.363, 4.822], [7.173, 10.175, 9.687], [5.378, 3.383, 2.261], [9.718, 4.362, 5.84], [8.022, 10.352, 2.302], [0.245, 2.404, 2.683], [4.378, 1.872, 9.797], [0.721, 5.74, 8.048], [2.505, 4.036, 10.584], [6.182, 5.228, 5.603], [2.653, 5.467, 5.447], [2.156, 9.406, 8.703], [10.103, 7.63, 2.545], [0.6, 2.054, 8.038]], "O": [[1.299, 3.719, 1.506], [9.983, 9.571, 1.756], [3.64, 9.422, 3.74], [1.795, 2.333, 6.485], [6.326, 2.785, 10.059], [5.462, 0.257, 10.445], [10.014, 0.866, 6.627], [0.429, 5.845, 2.363], [9.384, 3.27, 1.521], [4.139, 3.945, 5.732], [0.542, 1.006, 1.232], [4.618, 2.294, 7.783], [6.934, 7.044, 6.551], [2.462, 7.39, 4.825], [9.89, 3.423, 4.112], [9.915, 7.495, 4.464], [9.287, 1.104, 3.077], [1.87, 3.999, 4.046], [7.179, 0.799, 4.452], [5.82, 10.678, 6.569], [8.123, 2.768, 5.909], [0.816, 0.2, 8.78], [8.643, 9.53, 5.857], [3.582, 0.188, 8.705], [7.041, 6.643, 10.2], [3.466, 8.479, 10.309], [3.486, 0.455, 5.634], [1.552, 7.382, 8.891], [6.564, 8.719, 8.548], [3.112, 10.633, 1.425], [10.385, 3.837, 7.665], [4.255, 4.262, 9.477], [10.266, 7.082, 0.078], [4.591, 6.542, 5.778], [8.244, 5.509, 5.318], [2.25, 2.479, 9.355], [7.603, 0.935, 8.435], [3.91, 2.824, 0.886], [1.698, 1.314, 3.523], [5.941, 5.029, 1.137], [2.687, 5.099, 7.506], [6.377, 6.55, 3.777], [8.695, 6.175, 1.843], [3.544, 8.863, 7.107], [9.918, 1.931, 9.708], [7.086, 8.898, 0.667], [5.921, 4.774, 7.644], [6.402, 3.894, 3.978], [4.92, 7.722, 1.876], [2.728, 5.787, 0.918], [0.685, 9.881, 4.41], [3.589, 5.596, 3.398], [9.601, 6.552, 7.982], [6.989, 2.33, 1.933], [0.64, 5.566, 5.971], [4.541, 1.942, 3.659], [1.43, 8.176, 2.148], [9.123, 9.374, 9.404], [8.416, 4.475, 10.14], [0.74, 4.891, 9.931], [8.009, 8.426, 2.984], [8.342, 0.477, 0.452], [0.96, 9.251, 6.889], [5.937, 10.398, 2.463], [1.164, 9.414, 10.611], [5.878, 8.81, 4.865]], "Zr": [[5.538, 8.427, 6.875], [4.627, 9.558, 0.964]]}}, "structure_relaxed_by_dft": {"cubic_cell_side_angstrom": 10.705, "positions_angstrom": {"Al": [[10.35, 9.946, 5.9], [2.069, 5.108, 2.512], [4.309, 0.65, 7.189], [4.199, 4.047, 7.595]], "Hf": [[5.223, 0.062, 4.271], [10.346, 10.697, 10.433], [4.428, 7.433, 3.815], [6.813, 6.94, 1.602], [8.226, 2.495, 10.679], [2.348, 9.254, 5.396], [1.718, 7.394, 0.24], [6.277, 4.784, 9.733], [7.989, 7.642, 4.9], [1.431, 10.222, 2.306], [7.935, 0.799, 6.501], [8.003, 2.579, 3.797], [9.994, 5.021, 0.746], [8.668, 7.459, 9.343], [2.856, 2.355, 4.812], [7.174, 10.171, 9.665], [5.371, 3.36, 2.256], [9.681, 4.347, 5.851], [8.011, 10.337, 2.298], [0.264, 2.414, 2.683], [4.352, 1.859, 9.794], [0.715, 5.733, 8.016], [2.502, 4.038, 10.57], [6.159, 5.207, 5.583], [2.644, 5.459, 5.429], [2.155, 9.368, 8.707], [10.072, 7.626, 2.518], [0.598, 2.036, 8.041]], "O": [[1.323, 3.702, 1.504], [9.945, 9.564, 1.747], [3.612, 9.414, 3.711], [1.786, 2.323, 6.467], [6.291, 2.772, 10.06], [5.45, 0.238, 10.403], [9.985, 0.848, 6.629], [0.463, 5.871, 2.246], [9.372, 3.254, 1.508], [4.134, 3.936, 5.719], [0.553, 1.017, 1.24], [4.589, 2.286, 7.773], [6.915, 7.019, 6.528], [2.461, 7.384, 4.823], [9.873, 3.441, 4.103], [9.898, 7.452, 4.441], [9.268, 1.106, 3.08], [1.862, 3.982, 4.017], [7.157, 0.8, 4.457], [5.824, 10.639, 6.601], [8.126, 2.761, 5.908], [0.836, 0.192, 8.782], [8.61, 9.497, 5.844], [3.571, 0.183, 8.702], [7.018, 6.607, 10.193], [3.433, 8.415, 10.301], [3.494, 0.456, 5.622], [1.521, 7.377, 8.867], [6.695, 8.645, 8.517], [3.133, 10.64, 1.376], [10.384, 3.842, 7.683], [4.245, 4.251, 9.457], [10.123, 7.1, 0.048], [4.576, 6.531, 5.778], [8.214, 5.482, 5.298], [2.228, 2.493, 9.328], [7.587, 0.98, 8.437], [3.899, 2.819, 0.891], [1.702, 1.295, 3.526], [5.93, 5.01, 1.152], [2.684, 5.093, 7.493], [6.357, 6.535, 3.784], [8.666, 6.133, 1.884], [3.545, 8.858, 7.093], [9.906, 1.928, 9.689], [7.06, 8.877, 0.647], [5.909, 4.757, 7.631], [6.387, 3.874, 3.967], [4.921, 7.696, 1.883], [2.782, 5.781, 0.92], [0.673, 9.848, 4.401], [3.583, 5.579, 3.402], [9.567, 6.533, 7.914], [6.985, 2.305, 1.931], [0.641, 5.539, 5.943], [4.535, 1.937, 3.651], [1.423, 8.165, 2.149], [9.122, 9.388, 9.375], [8.391, 4.45, 10.094], [0.764, 4.981, 9.945], [7.985, 8.402, 2.969], [8.32, 0.478, 0.449], [0.954, 9.235, 6.88], [5.924, 10.361, 2.455], [1.163, 9.374, 10.623], [5.84, 8.793, 4.866]], "Zr": [[5.538, 8.408, 6.875], [4.619, 9.503, 0.934]]}}, "run_times": ["melt and quench on the learned potential PET-MAD-S 1.6 (with VASP's single points, to correct its pressure), 6 runs (100 to 103 atoms): 3,586 to 6,032 s each on 4 vCPUs (AMD EPYC, Intel Xeon).", "r²SCAN+rVV10 relaxation in VASP, 6 runs (100 to 103 atoms): 285 to 550 s each on 16 vCPUs (AMD EPYC, Intel Xeon).", "r²SCAN response to a field in VASP, 4 runs (100 to 101 atoms): 1,175 to 1,903 s each on 16 vCPUs (AMD EPYC, Intel Xeon).", "r²SCAN+rVV10 force constants in VASP, 4 runs (100 to 101 atoms): 643 to 826 s each on 16 vCPUs (AMD EPYC, Intel Xeon).", "r²SCAN+rVV10 elastic constants in VASP, 6 runs (100 to 103 atoms): 806 to 1,464 s each on 16 vCPUs (AMD EPYC, Intel Xeon).", "HSE06 levels in VASP, 4 runs (100 to 101 atoms): 207 to 321 s each on 16 vCPUs (AMD EPYC).", "r²SCAN optical spectrum in VASP, 4 runs (100 to 101 atoms): 555 to 875 s each on 16 vCPUs (AMD EPYC)."]}